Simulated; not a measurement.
{"formula": "Y6CN2", "space_group": "C2/m", "property": "pair of antisites", "of": {"defect": "C and N on each other's sites", "charge": 0}, "method": {"name": "r²SCAN+rVV10 supercell, relaxed in a fixed cell", "program": "dft", "known_error": "It wasn't checked against measurement; in our tests larger cells changed it by up to 0.52 eV, and may change it by more where the two atoms aren't neighbours or leave their sites."}, "notes": ["Two nearby atoms of unlike elements, from among C and N, were exchanged in an antiferromagnetic supercell of 54 atoms that repeats every 10.6 Å, and all atoms were relaxed in the fixed cell."], "caution": "Some of these results are doubtful; see the notes after them.", "values": {"energy_to_exchange_two_nearby_atoms_eV": -0.07}, "structure": {"cell": {"a": 13.415, "b": 3.548, "c": 8.554, "beta": 106.98}, "sites": [["Y", "4i", 0.0372, 0, 0.2995], ["Y", "4i", 0.2966, 0, 0.3711], ["Y", "4i", 0.368, 0, 0.9626], ["C", "2a", 0, 0, 0], ["N", "4i", 0.3315, 0, 0.6621]], "relaxed_in": "r²SCAN+rVV10", "starting_structure": "a calculated one from the Alexandria database"}, "ground_state": {"method": "r²SCAN+rVV10", "program": "dft", "energy_above_hull_meV_per_atom": 40, "magnetic_order": "antiferromagnetic"}, "notes_on_the_results": {"notes": ["The pair is C–N (3.58 Å), whose exchange takes −0.07 eV. Since that is below zero, the crystal is lower with some atoms exchanged than in this order.", "The mean distance to the atoms that were nearest to each site goes from 2.46 to 2.44 Å with N on C's site (6 Y) and from 2.44 to 2.46 Å with C on N's site (6 Y).", "A learned potential (PET-OMat) gave DFT its first guess, and found no other low minimum by pushing the atoms around this pair, leaving aside any in which it goes back. The relaxation kept any symmetry that the pair has, which may be all that stops its atoms from going back.", "The remaining notes are on the crystal's structure and ground state.", "Only some starts reach its moments, and DFT often gives such a metal moments that the real one lacks, so this one's may not be real."]}, "run_times": {"this_property": ["The learned potential PET-OMat, relaxations of a supercell with an antisite pair (54 atoms, 1 defect position): 16 s on 16 vCPUs (Intel Xeon).", "r²SCAN+rVV10 relaxation in a fixed cell, 2 runs (54 atoms, 16 k-points, spin-polarised, 4 steps): 2.2 to 4.2 min each on 16 vCPUs (Intel Xeon).", "r²SCAN+rVV10 single point, 3 runs (spin-polarised): from 14 s (18 atoms, 48 k-points) to 8.8 min (54 atoms, 144 k-points) on 16 vCPUs (Intel Xeon), summing to 9.7 min.", "Together these used 4.4 vCPU-hours.", "Its runs, timed or not, include those on the perfect crystal."]}}